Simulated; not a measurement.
{"formula": "C11H21AlO6", "space_group": "P-1", "property": "effective masses", "method": {"name": "r²SCAN+rVV10 without spin–orbit coupling or phonons, as the bare bands' conductivity masses, averaged over each edge's carriers at 300 K", "program": "The DFT code and BoltzTraP2 26.3.1"}, "notes": ["A carrier's mass is the harmonic mean over directions.", "The distance to the next band is the least at one k-point, among the states within 0.1 eV of the edge.", "A density-of-states mass gives the effective density of states at 300 K, and can lie under the conductivity mass where a band isn't parabolic.", "Values are capped at 50 mₑ. A heavier mass is only rough, and the interpolation's noise can make it far too light.", "Coordinates of k are in the reciprocal axes of the conventional cell.", "The remaining notes are on the crystal's structure and ground state.", "In a crystal of molecules, the gap in r²SCAN+rVV10 was typically 35 to 45% narrower than by G₀W₀ in our tests."], "structure": {"cell": {"a": 8.023, "b": 8.784, "c": 12.209, "alpha": 70.6, "beta": 71.81, "gamma": 62.86}, "sites": [["Al", "2i", 0.0673, 0.1374, 0.4148], ["H", "2i", 0.038, 0.7916, 0.2706], ["H", "2i", 0.0761, 0.5816, 0.501], ["H", "2i", 0.0941, 0.5229, 0.651], ["H", "2i", 0.0856, 0.5879, 0.9346], ["H", "2i", 0.1641, 0.2273, 0.6218], ["H", "2i", 0.1478, 0.5464, 0.134], ["H", "2i", 0.1907, 0.1056, 0.7681], ["H", "2i", 0.2208, 0.7261, 0.0755], ["H", "2i", 0.2534, 0.6055, 0.5407], ["H", "2i", 0.3049, 0.909, 0.6324], ["H", "2i", 0.2897, 0.522, 0.3139], ["H", "2i", 0.3504, 0.5325, 0.0191], ["H", "2i", 0.4025, 0.1046, 0.2797], ["H", "2i", 0.3963, 0.1059, 0.425], ["H", "2i", 0.4101, 0.3474, 0.695], ["H", "2i", 0.3621, 0.773, 0.264], ["H", "2i", 0.4208, 0.9147, 0.3944], ["H", "2i", 0.4357, 0.0699, 0.8507], ["H", "2i", 0.4643, 0.3363, 0.2566], ["H", "2i", 0.4826, 0.1543, 0.9462], ["H", "2i", 0.4955, 0.6039, 0.6304], ["C", "2i", 0.0846, 0.6936, 0.9631], ["C", "2i", 0.088, 0.8481, 0.767], ["C", "2i", 0.1036, 0.6203, 0.568], ["C", "2i", 0.1142, 0.14, 0.698], ["C", "2i", 0.1209, 0.1902, -0.0058], ["C", "2i", 0.1507, 0.9749, 0.6632], ["C", "2i", 0.2091, 0.6208, 0.0541], ["C", "2i", 0.3481, 0.0583, 0.373], ["C", "2i", 0.4127, 0.1895, 0.8727], ["C", "2i", 0.4431, 0.4459, 0.2896], ["C", "2i", 0.4867, 0.3048, 0.7674], ["O", "2i", 0.0249, 0.2053, 0.24], ["O", "2i", 0.0493, 0.0085, 0.5772], ["O", "2i", 0.1611, 0.8012, 0.8612], ["O", "2i", 0.194, 0.0339, 0.0325], ["O", "2i", 0.2095, 0.2853, 0.91], ["O", "2i", 0.4668, 0.4517, 0.8017]], "relaxed_in": "r²SCAN+rVV10", "starting_structure": "a measured one from the Crystallography Open Database"}, "values": {"electron_mass_mₑ": 18, "electron_masses_by_direction_mₑ": {"at 30° from the normal to the bc plane": 9.9, "at 19° from c": 15, "at 2° from the normal to the ac plane": "over 50"}, "electron_density_of_states_mass_mₑ": 11, "effective_density_of_conduction_states_at_300_K_per_cm3": 8.6e+20, "conduction_bottom_at": "zone-boundary point k = (0.5, 0, 0.5)", "distance_to_the_next_conduction_band_eV": 0.0, "hole_mass_mₑ": 11, "hole_masses_by_direction_mₑ": {"at 4° from a": 4.0, "at 14° from the normal to the ac plane": 38, "normal to the ab plane": "over 50"}, "hole_density_of_states_mass_mₑ": 9.5, "effective_density_of_valence_states_at_300_K_per_cm3": 7.4e+20, "valence_top_at": "zone-boundary point k = (0.5, 0, 0)", "distance_to_the_next_valence_band_eV": 0.24}, "ground_state": {"method": "r²SCAN+rVV10", "program": "dft", "energy_above_hull_meV_per_atom": 240, "magnetic_order": "none"}, "notes_on_the_results": {"notes": ["Electrons, whose edge lies at the zone-boundary point k = (0.5, 0, 0.5): 9.94 mₑ at 30° from the normal to the bc plane, 15.4 at 19° from c and 200 at 2° from the normal to the ac plane, with a harmonic mean of 17.6. Their density-of-states mass, with all bands and valleys, is 10.6 mₑ. At the edge's own wavevector, the next band lies 0.08 eV higher. Among the states within 0.1 eV of the edge, that vertical distance falls to zero.", "The valence band comes within 0.02 eV of its top at the zone-boundary point k = (0.5, 0, 0.5) too.", "Holes, whose edge lies at the zone-boundary point k = (0.5, 0, 0): 3.96 mₑ at 4° from a, 38.3 at 14° from the normal to the ac plane and 18000 normal to the ab plane, with a harmonic mean of 10.8. Their band comes within 0.02 eV of that edge at the zone-boundary point k = (0.5, 0, 0.5), where the gap counts as direct. Their density-of-states mass, with all bands and valleys, is 9.54 mₑ. At the edge's own wavevector, the next band lies 0.32 eV lower. Among the states within 0.1 eV of the edge, that vertical distance falls to about 0.24 eV.", "The remaining notes are on the crystal's structure and ground state.", "Its volume ends 6% smaller than in the measured structure from which it began. The calculation leaves out thermal and zero-point expansion."], "on_the_method": {"known_error": "We have no test on crystals of molecules or on bands as narrow as its electrons' and holes', whose masses depend strongly on the functional, and whose real carriers often hop as small polarons."}}, "run_times": {"this_property": ["r²SCAN+rVV10 single point with band energies, 4 runs (78 atoms, 18 k-points): from 12 s (bands at 42 k-points) to 1.8 min (bands at 320 k-points) on 16 vCPUs, summing to 4.5 min.", "BoltzTraP2, band interpolation and Boltzmann transport (78 atoms, 6 bands, 271 irreducible k-points): 3 s on 4 vCPUs (AMD EPYC).", "Together these used 72 vCPU-minutes."]}}